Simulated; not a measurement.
{"formula": "Cs3Ag2PuCl9", "space_group": "P-3m1", "property": "effective masses", "method": {"name": "r²SCAN+rVV10 without spin–orbit coupling or phonons, as the bare bands' conductivity masses, averaged over each edge's carriers at 300 K", "program": "The DFT code and BoltzTraP2 26.3.1", "known_error": "Our tests don't cover masses that fail their checks, or that are from a gap under 0.1 eV."}, "notes": ["Carrier masses, by BoltzTraP2 on the DFT code's bands in r²SCAN+rVV10 without spin–orbit coupling, whose gap is 0.06 eV. They are averaged over the carriers in all of a band edge's valleys at 300 K, with one relaxation time, and over magnetic domains. The figures in these notes are only a guide, and aren't given as values.", "In reality an actinide's 5f bands are much changed by spin–orbit coupling and by correlation, which are left out, so the figures for any edge that is made of them are only a rough guide.", "The remaining notes are on the crystal's structure and ground state.", "A partly filled 5f shell has several states in r²SCAN, and a calculation can end in one that is up to 0.1 eV per atom above the lowest, with another gap and another ranking of the magnetic orders.", "r²SCAN puts the filled 5f levels of plutonium too high and the empty ones too low, so the real gap may be much wider than r²SCAN's, as it was by 1.5 to 2 eV in our tests of three dioxides.", "The ground state's band edges weren't searched for again with spin–orbit coupling, so its gap with that may be too wide. The ground state's two gaps alone don't show whether spin–orbit coupling has inverted the bands.", "r²SCAN+rVV10 can choose the wrong magnetic order, or give one to a crystal that really has none."], "caution": "Some of these results are doubtful; see the notes after them.", "values": {"electron_mass_mₑ": null, "hole_mass_mₑ": null}, "structure": {"cell": {"a": 7.481, "c": 9.225}, "sites": [["Cs", "1a", 0, 0, 0], ["Cs", "2d", "1/3", "2/3", 0.3019], ["Ag", "2d", "1/3", "2/3", 0.8472], ["Pu", "1b", 0, 0, 0.5], ["Cl", "3e", 0.5, 0, 0], ["Cl", "6i", 0.1669, 0.8331, 0.6611]], "relaxed_in": "r²SCAN+rVV10", "starting_structure": "a calculated one from the Alexandria database"}, "ground_state": {"method": "r²SCAN+rVV10", "program": "dft", "energy_above_hull_meV_per_atom": 9, "magnetic_order": "antiferromagnetic"}, "notes_on_the_results": {"notes": ["Electrons: 5.57 mₑ in the ab plane and 4.69 along c, with a harmonic mean of 5.24. Their density-of-states mass, with all bands and valleys, is 5.66 mₑ. At the edge's own wavevector, the next band of its spin lies 0.42 eV higher. Among the states within 0.1 eV of the edge, that vertical distance falls to about 0.29 eV.", "Holes: 2.81 mₑ in the ab plane and 5.95 along c, with a harmonic mean of 3.41. Their density-of-states mass, with all bands and valleys, is 3.83 mₑ. At the edge's own wavevector, the next band of its spin lies 0.04 eV lower. Among the states within 0.1 eV of the edge, that vertical distance falls to zero.", "The magnetic cell is twice as large as the crystal's primitive cell. That folds the bands, so the next band can be the same one, brought from another wavevector.", "With a gap under 0.1 eV the masses are unsure, since a slight error in the levels could close it, or change a light mass greatly.", "The remaining notes are on the crystal's structure and ground state.", "The ground state's moments on plutonium are the spins alone, without the orbital moments that spin–orbit coupling brings. The real moments on plutonium, and their order, may be quite different, or they may vanish.", "A distortion to a lower symmetry strains the crystal by up to 0.6% and shifts atoms by up to 0.03 Å, which is averaged out in the structure that is given."]}, "run_times": {"this_property": ["r²SCAN+rVV10 single point with band energies, with its SCF unconverged, 10 runs (30 atoms, 120 k-points, spin-polarised): from 7.2 min (bands at 37 k-points) to 24 min (bands at 160 k-points) on 16 vCPUs, summing to 3.0 h.", "r²SCAN+rVV10 single point with band energies, 10 runs (30 atoms, 120 k-points, spin-polarised): from 6.8 min (bands at 160 k-points) to 34 min (bands at 135 k-points) on 16 vCPUs, summing to 3.1 h.", "BoltzTraP2, band interpolation and Boltzmann transport (30 atoms, 14 bands, 573 irreducible k-points): 18 s on 4 vCPUs (Intel Xeon).", "Together these used 98 vCPU-hours."]}}